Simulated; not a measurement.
{"formula": "CaIn3Ga", "space_group": "C2/m", "property": "electric field gradients and quadrupole couplings", "method": {"name": "r²SCAN", "program": "our DFT code", "known_error": "In our tests on 74 crystals, 83 quadrupole couplings of various elements lay typically 10% from the measured ones, and within 25% four times in five, though small ones can be far off."}, "notes": ["The gradients are for atoms at rest. Vzz is the tensor's principal value of largest size. A coupling is the size of eQVzz/h, for the isotope's tabulated quadrupole moment Q (Stone, IAEA, INDC(NDS)-0833, 2021). A site's number counts its element's sites in the structure's order.", "Spin–orbit coupling is left out, which can move the gradients at and beside In. In our tests it moved some heavy elements' by next to nothing, and Bi's in Bi₂Se₃ by over half."], "caution": "Some of these results are doubtful; see the notes after them.", "values": {"sites": {"Ca": {"Vzz_1e21_V_per_m2": 0.44, "asymmetry": 0.18, "isotope": "43Ca", "quadrupole_coupling_size_MHz": 0.437, "highest_NQR_line_MHz": 0.093}, "In1": {"Vzz_1e21_V_per_m2": -6.18, "asymmetry": 0.57, "isotope": "115In", "quadrupole_coupling_size_MHz": 115, "highest_NQR_line_MHz": 18.7}, "In2": {"Vzz_1e21_V_per_m2": -2.51, "asymmetry": 0.98, "isotope": "115In", "quadrupole_coupling_size_MHz": 46.8, "highest_NQR_line_MHz": 7.16}, "In3": {"Vzz_1e21_V_per_m2": 3.53, "asymmetry": 0.74, "isotope": "115In", "quadrupole_coupling_size_MHz": 66.0, "highest_NQR_line_MHz": 10.5}, "Ga": {"Vzz_1e21_V_per_m2": 1.98, "asymmetry": 0.87, "Vzz_axis": "at 59° to its shortest bond (to Ga)", "isotope": "69Ga", "quadrupole_coupling_size_MHz": 8.17, "highest_NQR_line_MHz": 4.58}}}, "structure": {"cell": {"a": 14.741, "b": 4.898, "c": 7.27, "beta": 107.33}, "sites": [["Ca", "4i", 0.1263, 0, 0.4705], ["In", "4i", 0.074, 0, 0.9009], ["In", "4i", 0.2767, 0, 0.1956], ["In", "4i", 0.3467, 0, 0.8146], ["Ga", "4i", 0.4791, 0, 0.3122]], "relaxed_in": "r²SCAN", "starting_structure": "a calculated one from the Alexandria database"}, "ground_state": {"method": "r²SCAN", "program": "our DFT code", "energy_above_hull_meV_per_atom": 85, "magnetic_order": "none"}, "repeats": [{"of": "a calculation of field gradients", "report": ["Electric field gradients at Ga, by VASP in r²SCAN, for the crystal at rest. Vzz is the tensor's principal value of largest size, in 10²¹ V/m², and η its asymmetry. C_Q is the size of eQVzz/h, for ⁶⁹Ga, which has spin 3/2 and Q = +171 mb. Every atom is held where it was in our DFT code's calculation of the field gradients.", "Ga: Vzz = +1.77 at 61° to its shortest bond (to Ga) and η = 0.92, so ⁶⁹Ga has C_Q = 7.33 MHz and its NQR line at 4.15 MHz.", "Vzz at other sites: Ca +0.43, In1 −5.89, In2 −2.35 (with η = 0.94, so of unsure sign), In3 +3.27 (with η = 0.90, so of unsure sign).", "Spin–orbit coupling is left out, which can move the gradients at and beside In.", "In our tests in r²SCAN, gradients of over 10²¹ V/m² differed between the two codes by 2.5% in the median, and by 14% or more at one site in ten.", "The number of sites follows from the structure, which the repeat holds, so it isn't checked."]}], "notes_on_the_results": {"notes": ["By Löwdin's projections, Ga's p orbital along the axis of Vzz holds 0.70 electrons, and the two across it 0.75 each on average. These counts move charge from anions to cations, so they compare only between sites with like neighbours, and to about 0.03 electron. In our tests an imbalance of under 0.2 electron followed the gradient poorly.", "At Ca, In1, In2 and In3, a coarser mesh of k-points may change the gradient by up to a quarter, or by 0.04 × 10²¹ V/m² where it is small.", "Where the asymmetry is near 1, Vzz's sign and axis say little.", "The remaining notes are on the crystal's structure and ground state.", "Started from a learned potential's guess instead, DFT relaxes the crystal into another form, with space group C2/m and 25.87 Å³ per atom, which is 35 meV per atom lower, and which the energy above the hull doesn't count."]}, "run_times": {"this_property": ["Our DFT code, r²SCAN single point with electric field gradients, 2 runs (10 atoms): 23 s (972 k-points) and 34 s (1,728 k-points) on 16 vCPUs (AMD EPYC).", "Our DFT code, r²SCAN single point (10 atoms, 360 k-points): 18 s on 16 vCPUs (AMD EPYC).", "Together these used 20 vCPU-minutes."]}}